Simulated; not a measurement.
{"formula": "RaCo(SO4)2", "space_group": "P-1", "property": "Bader charges", "method": {"name": "r²SCAN+U (U = 2.3 eV on Co), with Bader's analysis of the density", "program": "our DFT code", "known_error": "In our tests on over 100 crystals, our DFT code's and VASP's mean charges of an element differed by 0.01 e in the median, and by about 0.3 e at most, in perchlorates, where our DFT code's match a calculation with all the electrons."}, "notes": ["A Bader charge is not an oxidation state: in a salt it's usually smaller, and in an alloy it also counts how the atoms share the space.", "Our own script averages the atoms' charges, and gives any maximum of the density on a bond between two like atoms of a non-metal or metalloid to those atoms.", "The values leave out spin–orbit coupling.", "The remaining notes are on the crystal's structure and ground state.", "The crystal's structure is within 0.1 Å of space group C2/m.", "Nearly all the compounds of Ra from which the hull is built are copies of like elements' compounds, so a missing competing phase is likelier than usual.", "In our tests on oxides, the gap in r²SCAN with a U missed measured ones by 0.5 eV on average, and was about as often too wide as too narrow.", "r²SCAN+U can choose the wrong magnetic order, or give one to a crystal that really has none.", "With a U, an order of the d orbitals can distort a crystal far more than it really does."], "structure": {"cell": {"a": 4.907, "b": 4.924, "c": 7.971, "alpha": 85.53, "beta": 85.1, "gamma": 64.75}, "sites": [["Ra", "1a", 0, 0, 0], ["Co", "1b", 0, 0, 0.5], ["S", "2i", 0.3732, 0.375, 0.2955], ["O", "2i", 0.2386, 0.708, 0.3073], ["O", "2i", 0.2442, 0.2416, 0.4301], ["O", "2i", 0.2947, 0.7453, 0.6922], ["O", "2i", 0.3199, 0.315, 0.1235]], "relaxed_in": "r²SCAN+U (U = 2.3 eV on Co)", "starting_structure": "a guess, made by putting other elements into a structure that a learned potential had relaxed, and scaling its cell"}, "values": {"mean_charges_e": {"Ra": 1.76, "Co": 1.54, "S": 4.09, "O": -1.44}, "mean_basin_volumes_Å3": {"Ra": 28.7, "Co": 9.2, "S": 3.5, "O": 15.6}}, "ground_state": {"method": "r²SCAN+U", "program": "our DFT code", "energy_above_hull_meV_per_atom": 20, "magnetic_order": "antiferromagnetic"}, "notes_on_the_results": {"notes": ["The basins leave out 2% of the cell, where the density is under 0.001 electrons per bohr³.", "The remaining notes are on the crystal's structure and ground state.", "The crystal's relaxation began in space group C2/m with 12 atoms in the primitive cell, and didn't keep that symmetry."]}, "run_times": {"this_property": ["Our DFT code, r²SCAN+U single point with Bader charges (24 atoms, 128 k-points, spin-polarised): 1.7 min on 16 vCPUs (Intel Xeon)."]}}